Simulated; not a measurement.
{"formula": "MnPt6Al5", "space_group": "C2/m", "property": "relaxed structure and formation energy", "method": {"name": "r²SCAN", "program": "our DFT code", "known_error": "On magnetic metals in our tests, it missed measured formation enthalpies by 0.08 eV per atom and volumes by 2% on average. Its competing phases and elements may have used any of our builds. Put on one zero, their energies agreed within 0.13 meV per atom in nine of ten, but about one magnetic run in fifty ended in another state."}, "notes": ["A learned potential took the relaxation's first steps, and DFT finished it. No distortion of lower symmetry was looked for, except any that an order of spins or orbitals brings, so the crystal may be unstable against one.", "The values with spin–orbit coupling rest on a further run, with no atom moved and the spins started along c. All the others leave it out. In our tests on six compounds, our DFT code and VASP differed by 0.01 eV per atom on average in the coupling's effect on the formation energy.", "The hull is built from a list of measured and predicted phases of these elements, in the same method. Most of those were relaxed by a learned potential and then loosely by DFT, which in a few left the potential's cell as it was.", "In our tests the cohesive energies of 22 transition metals missed by 0.4 eV per atom on average, and a compound carries its elements' errors in proportion.", "The states at the Fermi level are averaged over about 0.1 eV.", "A label such as Pt1 counts that element's sites, in the structure's order.", "The formation energy is relative to antiferromagnetic δ-Mn (lower in r²SCAN than its usual form), fcc Pt and fcc Al.", "Our list of phases has no other structure of this formula, so none was compared.", "r²SCAN can give a metal moments that are too large, or that the real one lacks, and can choose the wrong order."], "structure": {"cell": {"a": 12.816, "b": 6.72, "c": 4.172, "beta": 104.61}, "sites": [["Mn", "2a", 0, 0, 0], ["Pt", "4h", 0, 0.2706, 0.5], ["Pt", "8j", 0.1691, 0.2664, 0.1727], ["Al", "2b", 0, 0.5, 0], ["Al", "4i", 0.1575, 0, 0.656], ["Al", "4i", 0.3263, 0, 0.3226]], "relaxed_in": "r²SCAN", "before_relaxation": {"source": "a calculated one from the Alexandria database", "space_group": "C2/m", "cell": {"a": 12.859, "b": 6.792, "c": 4.19, "beta": 104.64}, "sites": [["Mn", "2a", 0, 0, 0], ["Pt", "4h", 0, 0.2715, 0.5], ["Pt", "8j", 0.1686, 0.2662, 0.1717], ["Al", "2b", 0, 0.5, 0], ["Al", "4i", 0.156, 0, 0.6563], ["Al", "4i", 0.3254, 0, 0.3226]]}}, "values": {"formation_energy_eV_per_atom": -0.97, "energy_above_hull_meV_per_atom": 82, "cohesive_energy_eV_per_atom": 5.58, "band_gap_eV": 0.0, "states_at_fermi_level_per_eV_per_atom": 0.27, "unenhanced_sommerfeld_coefficient_mJ_per_K2_per_mol_of_atoms": 0.63, "density_g_per_cm3": 12.99, "volume_Å3_per_atom": 14.49, "magnetic_order": "antiferromagnetic", "kind_of_order_is_decided_in_this_method": true, "net_moment_μB_per_formula_unit": 0.0, "formation_energy_with_spin_orbit_eV_per_atom": -0.939, "band_gap_with_spin_orbit_eV": 0.0, "states_at_fermi_level_with_spin_orbit_per_eV_per_atom": 0.27, "dimensions_of_bonding": 3, "is_polar": false, "nearest_neighbours_Å": {"Pt–Al": 2.59, "Mn–Al": 2.76}, "neighbours": {"Mn": "4 Al (2 at 2.76 and 2 at 2.96 Å) and 8 Pt (4 at 2.76 and 4 at 2.77 Å)", "Pt1": "6 Al (2 at 2.59, 2 at 2.65 and 2 at 2.67 Å), 2 Mn at 2.77 Å and 5 Pt (2 at 2.84 and 3 at 3.08 Å)", "Pt2": "7 Al at 2.61 to 2.78 Å, 1 Mn at 2.76 Å and 5 Pt at 2.82 to 3.14 Å", "Al1": "8 Pt (4 at 2.59 and 4 at 2.63 Å) and 2 Al at 2.88 Å", "Al2": "8 Pt (4 at 2.67, 2 at 2.73 and 2 at 2.78 Å), 2 Mn at 2.76 and 2.96 Å and 2 Al at 2.85 and 3.06 Å", "Al3": "8 Pt (4 at 2.61 and 4 at 2.65 Å) and 4 Al at 2.85 to 3.12 Å"}, "lowest_mixture_of_other_formulas": [{"formula": "PtAl", "space_group": "P2_13", "share_of_atoms": 0.833, "formation_energy_eV_per_atom": -1.11, "structure_is_from": "the Materials Project"}, {"formula": "MnPt", "space_group": "P4/mmm", "share_of_atoms": 0.167, "formation_energy_eV_per_atom": -0.76, "structure_is_from": "the Materials Project"}], "energy_above_that_mixture_meV_per_atom": 82}, "run_times": {"relaxation_and_ground_state": ["The learned potential PET-OMat, first guess at the structure, which DFT may not use (12 atoms): 18 s on 4 vCPUs (Intel Xeon).", "Our DFT code, r²SCAN single point (12 atoms, 60 k-points, spin-polarised): 20 s on 4 vCPUs (AMD EPYC).", "Our DFT code, r²SCAN single point, 12 runs (spin-polarised): from 10 s (12 atoms, 252 k-points, light settings) to 45 s (24 atoms, 150 k-points, light settings) on 16 vCPUs, summing to 4.5 min.", "Our DFT code, r²SCAN relaxation, 2 runs (spin-polarised): 20 s (12 atoms, 224 k-points, 7 steps) and 59 s (24 atoms, 288 k-points, 5 steps) on 16 vCPUs (AMD EPYC).", "Our DFT code, r²SCAN single point (24 atoms, 288 k-points, spin-polarised): 4.1 min on 16 vCPUs (AMD EPYC).", "Our DFT code, r²SCAN relaxation (24 atoms, 288 k-points, spin-polarised, 7 steps): 8.5 min on 32 vCPUs (AMD EPYC).", "Our DFT code, r²SCAN single point with band energies (24 atoms, 288 k-points, bands at 164 k-points, spin-polarised): 50 s on 16 vCPUs (AMD EPYC).", "Our DFT code, r²SCAN single point with density of states (24 atoms, 75 k-points, 600-point k-mesh for the density of states, spin-polarised): 44 s on 16 vCPUs (AMD EPYC).", "Our DFT code, r²SCAN+SOC single point with density of states (24 atoms, 75 k-points, 600-point k-mesh for the density of states): 2.5 min on 16 vCPUs (AMD EPYC).", "Together these used 8.3 vCPU-hours."]}}